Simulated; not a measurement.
{"formula": "Sr2ZnPtO6", "space_group": "R-3", "property": "magnetic moments under pressure", "method": {"name": "r²SCAN, from cells of slightly less and more volume with the shape and atoms relaxed, at 0 K", "program": "dft", "known_error": "In our tests of r²SCAN on three strongly magnetic metals, the net moment's fall with pressure was within 12% of the measured one in two of them, but three times too small in YFe₂, and in 29 crystals whose d ln m/d ln V was 1 or more, another meta-GGA found no magnetic order in half, and typically differed by a factor of two in the rest."}, "notes": ["The values leave out spin–orbit coupling.", "The remaining notes are on the crystal's structure and ground state.", "Without a U, r²SCAN can turn an insulating oxide or halide with moments into a metal.", "The magnetic orders were compared without spin–orbit coupling, which is strong on Pt, and can change which is lowest.", "r²SCAN can give a metal moments that are too large, or that the real one lacks, and can choose the wrong order."], "caution": "Some of these results are doubtful; see the notes after them.", "values": {"log_moment_slope_with_log_volume": 0.05, "hydrostatic_bulk_modulus_GPa": 145}, "structure": {"cell": {"a": 5.643, "c": 13.498}, "sites": [["Sr", "6c", 0, 0, 0.2498], ["Zn", "3a", 0, 0, 0], ["Pt", "3b", 0, 0, 0.5], ["O", "18f", 0.0101, 0.4522, 0.2488]], "relaxed_in": "r²SCAN", "starting_structure": "a calculated one from the Open Quantum Materials Database"}, "ground_state": {"method": "r²SCAN", "program": "dft", "energy_above_hull_meV_per_atom": 34, "magnetic_order": "ferromagnetic"}, "notes_on_the_results": {"notes": ["With 2% less and more volume (steps of 0.02 in ln V), and the shape and atoms relaxed, in the same magnetic order, the pressure changes by +3.04 and −2.76 GPa, which is a bulk modulus of 145 GPa. Each 1% of volume changes a by 0.30% and c by 0.39%.", "The integral of the spin density's size, which is 0.21 μB per atom, changes by −0.09% when squeezed and by +0.09% when stretched, so d ln m/d ln V is 0.05. The net moment doesn't change.", "Its elastic constants didn't settle whether the structure is mechanically stable, and these results are for it with its symmetry kept.", "The remaining notes are on the crystal's structure and ground state.", "By the formula's charges, its Pt has four 5d electrons, and in an octahedron spin–orbit coupling usually leaves such an ion with no moment (J = 0). So the real crystal may well have no moments on Pt, and no order of them. In our tests K₂OsBr₆ and Ba₂YIrO₆ kept their moments even with the coupling, though both are really non-magnetic (Warzanowski et al., doi:10.1103/PhysRevB.108.125120, 2023; and Hammerath et al., arXiv:1707.06027, 2017)."]}, "run_times": {"this_property": ["r²SCAN relaxation in a fixed cell, 5 runs (10 atoms, 9×9×9 k-mesh, spin-polarised): from 15 s (1 step) to 29 s (4 steps) on 16 vCPUs (AMD EPYC), summing to 1.7 min."]}}